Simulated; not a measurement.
{"formula": "YScAu2", "space_group": "P4/mmm", "property": "Mössbauer parameters", "of": {"nucleus": "197Au"}, "method": {"name": "r²SCAN", "program": "dft", "known_error": "Those of linear gold(I) were 11 to 38% too small, and those of square-planar gold(III) up to 1.9 mm/s off, most of all where the measured one is near zero."}, "notes": ["Spin–orbit coupling is left out, which can move the gradients at and beside Au. In our tests it moved some heavy elements' by next to nothing, and Bi's in Bi₂Se₃ by over half.", "The line was fitted to shifts from −1.47 to +2.45 mm/s, so one outside that range may be further off."], "structure": {"cell": {"a": 3.463, "c": 7.049}, "sites": [["Y", "1a", 0, 0, 0], ["Sc", "1b", 0, 0, 0.5], ["Au", "2h", 0.5, 0.5, 0.2766]], "relaxed_in": "r²SCAN", "starting_structure": "a calculated one from the Alexandria database"}, "values": {"sites": {"Au": {"isomer_shift_mm_per_s": null, "quadrupole_splitting_mm_per_s": -0.84, "Vzz_1e21_V_per_m2": -7.91, "asymmetry": 0, "Vzz_axis": "along c (towards a neighbouring Au)"}}}, "ground_state": {"method": "r²SCAN", "program": "dft", "energy_above_hull_meV_per_atom": 28, "magnetic_order": "none"}, "notes_on_the_results": {"notes": ["The parameters are for atoms at rest. Velocities are for the γ ray of 77.3 keV. The splitting has the sign of eQVzz, for the ground level's tabulated quadrupole moment Q of +547 mb (Stone, IAEA, INDC(NDS)-0833, 2021).", "At Au the isomer shift comes out as +5.72 mm/s.", "By Löwdin's projections in the DFT code, Au's d orbitals hold 9.60 electrons, and dxy + dx²−y² − (dxz + dyz)/2 − dz² is +0.01, with z along the axis of Vzz. These counts move charge from anions to cations, so they compare only between sites with like neighbours, and to about 0.03 electron. A positive imbalance makes Vzz more positive, but uneven p orbitals, which aren't counted, often outweigh it.", "The isomer shift is against a source in Pt, from the density at the nucleus by a straight line that is fitted to the measured shifts of 12 sites. It misses those by nearly a fifth of their range, so the shift isn't given as a value."]}, "run_times": {"this_property": ["r²SCAN single point with electric field gradients (4 atoms, 11,264 k-points): 2.0 min on 4 vCPUs (Intel Xeon).", "r²SCAN single point with electric field gradients on a coarser k-mesh as a check (4 atoms, 4,624 k-points): 40 s on 4 vCPUs (Intel Xeon).", "r²SCAN single point (4 atoms, 2,560 k-points): 19 s on 4 vCPUs (AMD EPYC).", "Together these used 12 vCPU-minutes."]}}